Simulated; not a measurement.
{"film": "amorphous In–Ga–Zn oxide (In:Ga:Zn = 2:1:1)", "defect": "an added water molecule", "method": "Plane-wave PAW DFT in our DFT code, at the one k-point (¼, ¼, ¼) and at the film's own fixed lattice. r²SCAN found the structures, with the middle of a smooth cutoff at 330 eV in the searches and then at 540 eV. HSE06, DD-PBE0 and HISS are single points at those structures, at 510 eV. DD-PBE0 has 1/ε∞ = 0.267 of exact exchange, by the film's calculated ε∞, and HISS is a double range-separated hybrid. An even number of electrons was relaxed without spin, and then tested for a lower magnetic state in r²SCAN, but not in the hybrids. \"HSE06, relaxed\" is no single point, but has each structure converged again in HSE06. At each charge DFT relaxed starting structures about the site. Where a first round of those gave a form of the wanted sort, with an even number of electrons, a learned potential proposed more. The lowest form of that sort was taken, which needn't be the lowest in the cell. Where hops were searched, it then settled, step by step, into any lower minimum that it reaches with its charge kept, either over less than 0.2 eV or, if that minimum is no hop away, by a way no higher than its lowest hop. The film wasn't annealed about it. Only the neutral molecule was searched, whole or split into two hydroxyls. For those, each H in turn was also tried on every O within 6 Å of the chosen one, so they needn't be neighbours. The first starts lay within about 3.5 Å of the chosen O, and were followed wherever they relaxed to. No dispersion correction was added, which would lower a molecule's energy in the film. Its turning and rattling are treated as harmonic vibrations, which is crude in a wide void. A formation energy counts from the free molecule at rest. A site that has no such form, as one that traps nothing, has no value. Two sites that lead to one form count once. Each quantity is over the sites that have it in all the methods shown, if there are at least four, and a method that lacks over a fifth of its sites isn't shown. Any groups are by the metals about the defect's anion, or for a level or a filling about the O that was taken out.", "film's_making": "The film is modelled by 8 cubic, periodic and stoichiometric cells of 171 atoms, with no surface and no hydrogen of their own. A learned potential cooled each from a melt, at 10 K/ps from 1,900 to 700 K, at no pressure. r²SCAN relaxed the cells to zero pressure, though a cube keeps a shear stress of about 1 GPa, and aged them: it put a vacancy (neutral, and +2) or a proton at each O, or a hydride beside each metal atom, relaxed, undid that and relaxed again, and kept any form that was over 0.04 eV lower with no O–O or metal–metal bond. A wider search can still find lower ones. A sputtered or ALD film isn't made so, and its structure may differ.", "known_errors": {"levels": "At 30 sites of ten such defects in three compositions, r²SCAN's search was repeated with up to twice the starts and other random shakes. Of their 55 forms, 51 kept their energy within 0.05 eV. The other four differed by 0.3 to 0.5 eV (20 to 35% of r²SCAN's mean gap), two each way, so a search can miss a lower form. In cells four times as large, relaxed again in r²SCAN at the lower cutoff and with no new search, 55 formation energies moved by 0.13 eV, and 39 levels by 0.12 (root mean squares; both about 9% of that gap). Those of charged added O, of two holes and of two trapped electrons moved by up to 0.5. At the same structures, 16 r²SCAN levels differed in VASP by 0.04 eV, and 47 formation energies by 0.08 (root mean squares; 3 and 6% of that gap)."}, "lab_check": {"levels": "No energy or level of this defect in an amorphous film was compared with a measurement, so those and their trends with composition are unchecked. In crystals, the enthalpies of making Zn(OH)₂, GaOOH and In(OH)₃ from their metals' oxides and water vapour were compared with measured ones, at 298 K and with r²SCAN's harmonic modes. HSE06's were 20% off (0.14 eV for each H₂O; a root mean square), within our bar of 0.2 eV, DD-PBE0's 19%, HISS's 18% and r²SCAN's 6%. HSE06's changes between metals were off by 97% of the measured changes (0.2 eV), which misses our bar of 50%, mostly as it binds GaOOH's water too weakly. The other hybrids' were about as far off, and r²SCAN's by 25%."}, "density_g/cm³": 6.1, "sites": "8 in 8 cells, each an O that was chosen beside its cell's widest void", "mean_gap_eV": {"r²SCAN": 1.25, "HSE06": 2.33, "DD-PBE0": 3.19, "HISS": 3.26, "HSE06, relaxed": 2.4}, "the formation energy at charge 0, as two hydroxyls, in eV": {"sites": 8, "mean": {"r²SCAN": -1.2, "HSE06": -0.9, "DD-PBE0": -0.94, "HISS": -1.08}, "standard_deviation": {"r²SCAN": 0.24, "HSE06": 0.28, "DD-PBE0": 0.29, "HISS": 0.36}, "least": {"r²SCAN": -1.7, "HSE06": -1.42, "DD-PBE0": -1.47, "HISS": -1.71}, "most": {"r²SCAN": -0.94, "HSE06": -0.56, "DD-PBE0": -0.59, "HISS": -0.65}}, "the formation energy at charge 0, as a whole molecule, in eV": {"sites": 8, "mean": {"r²SCAN": -0.68, "HSE06": -0.38, "DD-PBE0": -0.4, "HISS": -0.48, "HSE06, relaxed": -0.37}, "standard_deviation": {"r²SCAN": 0.39, "HSE06": 0.44, "DD-PBE0": 0.44, "HISS": 0.45, "HSE06, relaxed": 0.45}, "least": {"r²SCAN": -1.17, "HSE06": -0.89, "DD-PBE0": -0.91, "HISS": -1.03, "HSE06, relaxed": -0.89}, "most": {"r²SCAN": -0.03, "HSE06": 0.36, "DD-PBE0": 0.33, "HISS": 0.26, "HSE06, relaxed": 0.37}}, "the energy of the lowest two hydroxyls over the lowest whole molecule's, in eV": {"sites": 8, "mean": {"r²SCAN": -0.52, "HSE06": -0.53, "DD-PBE0": -0.54, "HISS": -0.6}, "standard_deviation": {"r²SCAN": 0.31, "HSE06": 0.32, "DD-PBE0": 0.31, "HISS": 0.29}, "least": {"r²SCAN": -1.03, "HSE06": -1.08, "DD-PBE0": -1.1, "HISS": -1.12}, "most": {"r²SCAN": 0.07, "HSE06": 0.01, "DD-PBE0": -0.02, "HISS": -0.17}}}